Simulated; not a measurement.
{"step": "Zr(CH3CH(CH2)CH3)CpCl2* + H* → ZrCpCl2* + CH3CH(CH3)CH3*", "abbreviations": {"CH3CH(CH2)CH3": "isobutyl, C4H9", "Cp": "cyclopentadienyl, C5H5"}, "face": "D0₂₃-ZrAl₃(110)", "about": "Part of a network of reactions for the thermal atomic layer deposition of ZrAl3 on itself. The slab was cut from the crystal at rev-vdW-DF2's lattice (a = 4.007, c = 17.296 Å), and is 8.6 Å thick, with its lowest 57% of atoms held and Al outermost. In rev-vdW-DF2 it had the lowest surface energy of 26 endings of 5 low-index faces that aren't polar, each in its smallest cell, at chemical potentials midway between those of the film's equilibria with its two neighbouring solids. In rev-vdW-DF2's tests of this slab with Cl, CO and an adatom, a finer k-mesh than the energies' moved an energy of adsorption by up to 0.03 eV (1.9%), a wider cell (where the site was the same) by 0.01 eV (0.7%), and more held layers by 0.05 eV (3.6%), where the percentages are of those energies' mean size. The film is taken to be this form of the crystal, though it may grow in another, or be amorphous.", "method": "Plane-wave PAW DFT in our DFT code. rev-vdW-DF2 made the structures and vibrations, from starts that learned potentials proposed, and r²SCAN+rVV10, optB88-vdW and RPBE are single points on those structures. optB88-vdW is close kin to rev-vdW-DF2, so their agreement shows little, and RPBE has no dispersion, so it binds large fragments too weakly. A star marks what is adsorbed. Each fragment is alone in its cell on a clean face, where a film that grows is crowded and rough. Energies are electronic, with no zero-point energy unless they say so. The slab is Al110Zr30, with its lowest 80 atoms held, in a cell of 2.45 nm² by 27.5 Å, with a dipole correction. Its k-mesh is 2×2 shifted for structures and 2×2 shifted for energies, which are extrapolated from a Gaussian smearing of 0.2 eV. Each energy had a search for lower electronic states. rev-vdW-DF2's also tested for a magnet, and the other methods have spin only where it found one. Wavenumbers are with the slab held still, so by the reduced mass the stretch of a bond to one of its atoms is too low, by up to about half where that atom is much the lighter. Reactants and products are each at their lowest found, and apart, from runs that aren't among those timed here. Atoms count as bonded within 1.22 times the sum of their covalent radii plus 0.1 Å, and hollows of different stacking aren't told apart.", "search": "The learned potential PET-MAD began 18 scans and 40 guesses with the bonds half made, and refined the lowest, which it also tried at 24 other places. Another learned potential climbed from 32 copies of the lowest tops. DFT tried 4 of the lowest paths, and a lower one may exist. Moves between sites and conformers are taken to be faster than the step. One calculator jumped between all these structures, which is the likely cause of any warning on its trajectory's energy.", "known_errors": ["Against 15 barriers of small molecules on Ru, Rh, Ir and NiAl, derived from measurements (three are those of functionals that match molecular beams, one of them RPBE), the mean absolute error was 0.41 eV (46% of the mean size) in rev-vdW-DF2, 0.50 (55%) in r²SCAN+rVV10, 0.35 (39%) in optB88-vdW and 0.16 (18%) in RPBE. On average rev-vdW-DF2 put the 7 from the gas 0.56 eV (77%) too low, the 5 splittings on the surface 0.29 eV (31%) too low and the 3 recombinations 0.28 eV (22%) too high. In rev-vdW-DF2, 29 differences between them of over 0.2 eV (0.87 on average) were 58% off, and 86% had the right sign. So rev-vdW-DF2 missed our pass mark (0.2 eV and 25%, with differences under 50% off and 85% right in sign). RPBE met it. Trends between faces are barely tested. No measured case had a halogen, a precursor or a large ligand, or was on Mo or a silicide.", "In all 26 whole reactions that were checked against tabulated enthalpies (of metal halides, carbonyls and RuO₄), all four methods put the way from the gaseous precursor to the film too far uphill, by a mean 1.6 to 1.9 eV a molecule (47% to 57% of the mean size). Their spread doesn't show this error, and how it's shared among the steps is unknown.", "A random 162 steps were searched again on PET-MAD alone, about three times as hard and from another seed. In rev-vdW-DF2 its top was over 0.1 eV lower (about 14% of a typical barrier) in 24, and that much higher in 11. Only 10 of the lower ones were converged saddles that lead to the products, and those were at most 0.5 eV lower.", "As a test of the program alone, VASP made r²SCAN+rVV10 single points on the same structures for 1099 steps of smaller fragments without spin. Its barriers differed from our DFT code's by a mean 0.004 eV (0.6% of their mean size), and by at most 0.03."], "outcome": "The top is a saddle that was converged on DFT's forces, with a negative curvature along its mode. DFT relaxations from its two sides gave the structures before and after it. Those could stop at 0.05 eV/Å, so either may be a shelf and no true minimum.", "top_above_the_reactants_eV": {"rev-vdW-DF2": 0.66, "r²SCAN+rVV10": 0.72, "optB88-vdW": 0.64, "RPBE": 0.37, "range": "0.35 eV, 59% of their mean size (0.08 eV without RPBE)"}, "reaction_energy_eV": {"rev-vdW-DF2": -0.99, "r²SCAN+rVV10": -0.99, "optB88-vdW": -1.0, "RPBE": -1.63, "range": "0.64 eV, 56% of their mean size (0.01 eV without RPBE)", "signs": "agree"}, "rates": {"about": "By transition-state theory, at kT/h over the highest in free energy of the top and the two sides, with no tunnelling, diffusion or count of equivalent paths. Where two fragments meet, a constant is per site, and is to be multiplied by both coverages. The adsorbate's atoms vibrate harmonically on a rigid slab, with imaginary modes and those under 50 cm⁻¹ raised to that, which understates the entropy of what is loosely bound.", "°C": [200, 300, 400], "forward": {"rev-vdW-DF2_zero_point_change_to_the_top_eV": 0.0, "rev-vdW-DF2_prefactor_over_the_top_at_300_°C_per_s": "1.5e+13", "log10_rate_constant_per_s": {"rev-vdW-DF2": [6.1, 7.4, 8.2], "r²SCAN+rVV10": [5.4, 6.8, 7.7], "optB88-vdW": [6.3, 7.5, 8.4], "RPBE": [9.1, 9.8, 10.4], "range": [3.7, 3.0, 2.7], "range_without_RPBE": [0.9, 0.7, 0.7]}}, "backward": {"rev-vdW-DF2_zero_point_change_to_the_top_eV": -0.14, "rev-vdW-DF2_prefactor_over_the_top_at_300_°C_per_s": "1.0e+11", "log10_rate_constant_per_s": {"rev-vdW-DF2": [-5.0, -2.2, -0.3], "r²SCAN+rVV10": [-5.7, -2.8, -0.7], "optB88-vdW": [-4.8, -2.1, -0.1], "RPBE": [-8.8, -5.4, -2.9], "range": [4.0, 3.3, 2.8], "range_without_RPBE": [0.9, 0.7, 0.6]}}}, "in_rev-vdW-DF2": {"apart": {"Zr(CH3CH(CH2)CH3)CpCl2*": "Zr to 4 Al and 1 Zr; C to 1 Al; Cl to 1 Al (×2)", "H*": "H to 2 Al", "ZrCpCl2*": "Zr to 5 Al; Cl to 1 Al (×2)", "CH3CH(CH3)CH3*": "no bond to the slab"}, "along_the_path": {"before": {"eV_against_the_top_on_the_structures_mesh": -0.45, "parting_Zr1–C2_Å": 2.31, "forming_C2–H27_Å": 2.43, "bonded": "Zr to 2 Al; Cl to 1 Al (×2); H to 1 Al"}, "top": {"eV_against_the_top_on_the_structures_mesh": 0.0, "parting_Zr1–C2_Å": 2.51, "forming_C2–H27_Å": 1.57, "bonded": "Zr to 3 Al and 1 Zr; Cl to 1 Al (×2); H to 1 Al"}, "after": {"eV_against_the_top_on_the_structures_mesh": -1.1, "parting_Zr1–C2_Å": 4.88, "forming_C2–H27_Å": 1.1, "bonded": "Zr to 3 Al and 1 Zr; Cl to 1 Al (×2)"}}, "at_the_top": {"bonds_to_the_slab_Å": {"Zr1–Al(s)": [3.07, 3.22, 3.51], "Zr1–Zr(s)": [3.56], "Cl25–Al(s)": [2.31], "Cl26–Al(s)": [2.37], "H27–Al(s)": [1.97]}, "own_bonds_Å": {"Zr1–C2": 2.51, "C2–C5": 1.53, "C5–C7": 1.53, "C5–C11": 1.53, "Zr1–C15": 2.58, "Zr1–C17": 2.54, "C15–C17": 1.42, "Zr1–C19": 2.55, "C17–C19": 1.42, "Zr1–C21": 2.58, "C19–C21": 1.42, "Zr1–C23": 2.61, "C15–C23": 1.42, "C21–C23": 1.43, "Zr1–Cl25": 2.67, "Zr1–Cl26": 2.63, "Zr1–H27": 1.98}, "bader_charge_e": -1.09, "bader_charges_e": {"Zr1": 1.72, "C2": -0.26, "C5": 0.08, "C7": 0.03, "C11": 0.01, "C15": -0.12, "C17": -0.14, "C19": -0.13, "C21": -0.16, "C23": -0.2, "Cl25": -0.8, "Cl26": -0.8}, "work_function_eV": {"clean": 4.21, "with_it": 4.0}, "d_band_centre_of_the_bonded_atoms_when_clean_eV": 1.24, "largest_move_of_a_slab_atom_Å": 0.2, "wavenumbers_cm-1": "947i 30 38 43 61 67 70 79 95 124 129 141 165 183 198 214 222 238 240 246 264 275 296 303 390 406 514 572 591 593 783 797 800 804 829 833 886 891 903 906 934 939 990 1002 1011 1026 1051 1059 1120 1124 1154 1184 1247 1285 1294 1346 1356 1362 1363 1379 1421 1426 1428 1434 1447 1450 1538 2754 2914 2929 2933 2974 2989 2994 2998 3002 3070 3099 3135 3162 3169", "structure_Å": "Zr1 0.00 0.00 2.08; C2 2.01 0.12 3.57; H3 1.64 0.96 4.20; H4 1.71 -0.83 4.04; C5 3.53 0.19 3.46; H6 3.83 -0.41 2.57; C7 4.21 -0.46 4.67; H8 3.91 -1.51 4.79; H9 5.31 -0.43 4.57; H10 3.95 0.08 5.60; C11 4.02 1.62 3.25; H12 5.10 1.66 3.08; H13 3.52 2.10 2.39; H14 3.78 2.23 4.14; C15 -1.47 -1.39 3.67; H16 -1.20 -2.42 3.88; C17 -1.04 -0.25 4.38; H18 -0.37 -0.24 5.24; C19 -1.66 0.89 3.80; H20 -1.55 1.91 4.12; C21 -2.46 0.45 2.71; H22 -3.07 1.09 2.07; C23 -2.36 -0.97 2.64; H24 -2.97 -1.64 2.03; Cl25 0.28 2.64 2.31; Cl26 0.88 -2.48 2.03; H27 1.94 0.37 2.03; Zr(s) -0.02 -0.01 -1.49; Al(s) -0.12 2.49 0.04; Al(s) 2.22 0.84 0.13; Al(s) 0.09 -2.67 -0.20"}}, "notes": ["Whatever has over nine atoms other than H is in a wider cell than the rest. Each energy is taken against its own cell's clean slab."], "run_times": ["a search for a fragment's poses with the learned potential PET-MAD (166 atoms): 1,837 s on 16 vCPUs (Intel Xeon).", "a search for a step's saddles with the learned potential PET-MAD (167 atoms): 3,502 s on 16 vCPUs (AMD EPYC).", "rev-vdW-DF2 search for a saddle and its ends in our DFT code, with the learned potential PET-MAD choosing the steps, 2 runs (167 atoms): 1,740 to 6,058 s each on 16 vCPUs (Intel Xeon).", "rev-vdW-DF2 relaxation of a slab in our DFT code (140 atoms): 65 s on 16 vCPUs (AMD EPYC).", "rev-vdW-DF2 single point on a slab in our DFT code, with a search for lower electronic states, 3 runs (140 to 167 atoms): 54 to 441 s each on 16 vCPUs (AMD EPYC, Intel Xeon).", "r²SCAN+rVV10 single point on a slab in our DFT code, with a search for lower electronic states, 2 runs (140 to 167 atoms): 243 to 318 s each on 16 vCPUs (AMD EPYC, Intel Xeon).", "optB88-vdW single point on a slab in our DFT code, with a search for lower electronic states, 2 runs (140 to 167 atoms): 76 to 87 s each on 16 vCPUs (AMD EPYC, Intel Xeon).", "RPBE single point on a slab in our DFT code, with a search for lower electronic states, 2 runs (140 to 167 atoms): 33 to 57 s each on 16 vCPUs (AMD EPYC, Intel Xeon).", "searches for saddles and their ends with a learned potential, and not DFT (167 atoms): 34 s on one shared H100.", "rev-vdW-DF2 force constants of an adsorbate by finite differences in our DFT code, 5 runs (167 atoms): 1,020 to 3,066 s each on 16 vCPUs (AMD EPYC, Intel Xeon)."]}